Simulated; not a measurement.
{"formula": "Yb2CuOsO6", "space_group": "C2/m", "property": "orbital make-up of the electronic states", "method": {"name": "r²SCAN+U (U = 3 eV on Cu), with Löwdin's projections of the states", "program": "our DFT code", "known_error": "In our tests on eleven compounds of Cr to Ni, VASP's U, which acts on other orbitals than our DFT code's, gave the d states 1 to 9 points more of the valence edge, in one made the lowest empty state another band's, and moved the d states' centre up by up to 0.4 eV and the anion's p down by up to 0.6 in the five where those were compared, while another choice of orbitals often changes a share by 10 to 60% of itself."}, "notes": ["Our DFT code projects the states on free atoms' orbitals, made orthogonal by Löwdin's method, and our own script averages over energy, so counts and shares are approximate.", "A shell's centre is the mean energy of the middle 80% of its filled states, over all its element's atoms, and its marks are the means around their 10% and 90% points. Its count includes its share of the bonds, so a formally empty shell has one too.", "What a shell has below the lowest energy that is counted, as in the 2s bands of N, O and F, is left out, so its count can be short.", "Energies are from the Fermi level, and states are counted down to −12 eV. A shell may have gaps between its marks, so its centre is a mean and needn't be a level. Weight in a distant band can pull a mark far out, and the centre too.", "The U lowers the filled states of the shell that it acts on and raises the empty ones, so these figures depend on its size.", "Densities of states are of both spins, and are converged to about 5%, except beside narrow peaks and in dips. Those at the Fermi level are averaged over about 0.1 eV, so beside a steep edge they take in its tail.", "The rest of the states lies in shells that aren't named, such as most elements' outer s, or in no orbital, as between the atoms. Most metals' empty p shells aren't projected on, so their neighbours' counts and shares take in part of that weight.", "The d shell of Yb is wide enough to take in part of the neighbours' states, so its weight in the filled states and at the Fermi level can be too high.", "These states are calculated without spin–orbit coupling, which would split Os 5d and Yb 4f.", "The remaining notes are on the crystal's structure and ground state.", "r²SCAN binds trivalent Yb too weakly, by about 0.6 eV for each Yb atom beyond its usual error, and divalent YbCl₂ by 0.4, in our tests against measurement. It also puts Yb's filled 4f levels too high, which narrows the gap of a compound of divalent Yb or closes it.", "The magnetic orders were compared without spin–orbit coupling, which is strong on Os, and can change which is lowest.", "r²SCAN+U can choose the wrong magnetic order, or give one to a crystal that really has none."], "caution": "The crystal's structure or ground state is in some doubt; see the notes after the results.", "values": {"filled_shells": {"Yb 5d": {"electrons_per_atom": 1.0, "centre_eV": -5.37, "lower_mark_eV": -7.7, "upper_mark_eV": -2.6}, "Yb 4f": {"electrons_per_atom": 13.4, "centre_eV": -1.22, "lower_mark_eV": -1.8, "upper_mark_eV": -0.6}, "Cu 3d": {"electrons_per_atom": 9.3, "centre_eV": -4.67, "lower_mark_eV": -6.9, "upper_mark_eV": -2.9}, "Os 5d": {"electrons_per_atom": 5.3, "centre_eV": -5.4, "lower_mark_eV": -8.0, "upper_mark_eV": -1.3}, "O 2p": {"electrons_per_atom": 4.9, "centre_eV": -4.91, "lower_mark_eV": -7.6, "upper_mark_eV": -2.6}}, "states_at_the_fermi_level_per_eV_per_atom": 1.17, "mean_states_per_eV_per_atom_in_ranges_from_the_fermi_level": {"−1.5 to 0 eV": 1.69, "−0.3 to 0 eV": 0.34, "0 to 0.3 eV": 0.74, "0 to 1.5 eV": 0.33}, "shares_at_the_fermi_level_percent": {"Yb 4f": 81, "Cu 3d": 8, "O 2p": 5, "Os 5d": 4, "Yb 5d": 1, "the rest": 1}, "states_at_the_fermi_level_per_eV_per_atom_of_its_element": {"Yb 5d": 0.055, "Yb 4f": 4.72, "Cu 3d": 0.94, "Os 5d": 0.44, "O 2p": 0.1}}, "structure": {"cell": {"a": 9.876, "b": 5.303, "c": 5.262, "beta": 120.02}, "sites": [["Yb", "4i", 0.2458, 0, 0.7141], ["Cu", "2a", 0, 0, 0], ["Os", "2d", 0, 0.5, 0.5], ["O", "4i", 0.2885, 0, 0.1644], ["O", "8j", 0.0755, 0.2485, 0.324]], "relaxed_in": "r²SCAN+U (U = 3 eV on Cu)", "starting_structure": "a calculated one from the Alexandria database"}, "ground_state": {"method": "r²SCAN+U", "program": "our DFT code", "energy_above_hull_meV_per_atom": 84, "magnetic_order": "antiferromagnetic"}, "notes_on_the_results": {"notes": ["Within 1.5 eV of the Fermi level the density of states, per eV and atom and averaged over about 0.1 eV, is highest (6.02) at −1.35 eV. It stays above half of that from −1.48 to −1.18 eV. Within 1.5 eV of the Fermi level it is lowest (0.000) at the upper end of that range.", "The remaining notes are on the crystal's structure and ground state.", "The electrons with a U may settle in several states, and this is the lowest that a search found in this cell.", "The crystal comes out as a metal with its U, which suits insulators: a U favours moments, and an order of charges or orbitals that would open a gap can be missed."]}, "run_times": {"this_property": ["Our DFT code, r²SCAN+U single point with density of states (20 atoms, 196 k-points, 1,352-point k-mesh for the density of states, spin-polarised): 2.9 min on 16 vCPUs (AMD EPYC)."]}}